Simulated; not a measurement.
{"formula": "MgPd9Sn2", "space_group": "P4/mmm", "property": "Bader charges", "method": {"name": "r²SCAN, with Bader's analysis of the density", "program": "our DFT code", "known_error": "In our tests on over 100 crystals, our DFT code's and VASP's mean charges of an element differed by 0.01 e in the median, and by about 0.3 e at most, in perchlorates, where our DFT code's match a calculation with all the electrons."}, "notes": ["Sites are numbered by element in the order of the structure's list, and are given only where an element's atoms differ by 0.05 e or more.", "A Bader charge is not an oxidation state: in a salt it's usually smaller, and in an alloy it also counts how the atoms share the space.", "Our own script averages the atoms' charges, and gives any maximum of the density on a bond between two like atoms of a non-metal or metalloid to those atoms.", "Electrons between the atoms, as in an electride, count as an atom's unless the density has a maximum there.", "The values leave out spin–orbit coupling."], "values": {"mean_charges_e": {"Mg": 1.62, "Pd": -0.38, "Sn": 0.89}, "charges_of_unlike_sites_e": {"Pd1": -0.53, "Pd2": -0.28, "Pd3": -0.29, "Pd4": -0.43}, "mean_basin_volumes_Å3": {"Mg": 5.5, "Pd": 17.0, "Sn": 15.3}}, "structure": {"cell": {"a": 3.993, "c": 11.86}, "sites": [["Mg", "1a", 0, 0, 0], ["Pd", "1c", 0.5, 0.5, 0], ["Pd", "2e", 0, 0.5, 0.5], ["Pd", "2h", 0.5, 0.5, 0.3328], ["Pd", "4i", 0, 0.5, 0.1644], ["Sn", "2g", 0, 0, 0.3297]], "relaxed_in": "r²SCAN", "starting_structure": "a calculated one from the Alexandria database"}, "ground_state": {"method": "r²SCAN", "program": "our DFT code", "energy_above_hull_meV_per_atom": 11, "magnetic_order": "none"}, "run_times": {"this_property": ["Our DFT code, r²SCAN single point with Bader charges (12 atoms, 486 k-points): 37 s on 4 vCPUs (AMD EPYC)."]}}